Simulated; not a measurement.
{"material": "PtGe on Ga₂AsP(110)", "family": "semiconductors under one contact", "design": {"semiconductor": "Ga2AsP", "face": "(110)", "contact": "PtGe"}, "name": "PtGe on Ga₂AsP(110)", "semiconductor": "Ga2AsP", "semiconductor_face": "(110)", "contact": "PtGe", "contact_structure": "MnP type", "contact_space_group": "Pnma", "spin": "none, so any magnetic order is left out", "terminating_element": null, "segregated_element": null, "method": "Periodic cells of alternating semiconductor and contact, each with two interfaces and its own orientation of the contact, which takes the strain. The learned potential PET-MAD chose each cell's endings and arrangement. Our DFT code then relaxed all but the semiconductor's middle in r²SCAN (PAW, 480 eV). A barrier joins r²SCAN's Fermi level to the bulk's HSE06 band edges through the electrostatic potential in that middle, with spin–orbit coupling in the valence edge. It and the interface energy are means of the cell's two interfaces. The interface energy is against the bulk semiconductor and the strained contact, whose strain energy is the learned potential's, at the chemical potentials given, which are in the middle of any range that is left free, and against the pure element for any added atoms. That with no reservoir has each cell at the potentials that favour it least, of those that the two crystals allow with the difference between the two mixed elements held as given. A relaxation has settled once its forces are under 0.12 eV/Å and the next step promises under 0.03 eV, or once they are under 0.35 eV/Å and two steps have gained under 0.03 eV.", "check_against_measurements": {"summary": "The calculated electron barriers were compared with 84 published values, for cleanly laid metals and a few silicides on 16 semiconductors, and their difference between two semiconductors under one contact was 0.42 eV off (root mean square), or 0.38 eV without two partly finished cases. Diamond, SiC, GaN and ZnO were then set aside, as their barriers had been 0.6 to 1.2 eV off in separate checks of changing the contact, and on the other eleven it was 0.30 eV off, against 0.58 eV for predicting none, with barriers that were 0.16 eV too low on average, and nearly 0.4 eV on ZnS, ZnTe and CdTe. The difference between two contacts on one III–V crystal was worse than predicting none, and so was that between two nitrides or other such compounds on Si or Ge. On Ge, counting a later comparison, six of the seven contacts that were calculated under 0.35 eV measure 0.49 to 0.60. The ordered alloys, InAs, GaSb, AlSb, AlP, BP, BAs, BeTe, CdSe, the polar faces of CdS, compound contacts on any of these but Si and Ge, hole barriers, interface energies and the effect of changing the face are unchecked.", "properties": {"electron barrier": {"bar": "missed, with an error in a change of 0.42 eV, against a bar of 0.40 and 1.50 for predicting no change, once two partly finished cases are counted", "least_change_taken_as_resolved": "0.45 eV"}}, "failed": {"a barrier's change between two contacts on one III–V crystal": "an error in a change of 0.22 eV, against a bar of 0.40 and 0.17 for predicting no change", "a barrier's change between two nitrides or other such compounds on Si or Ge": "an error in a change of 0.36 eV, against a bar of 0.40 and 0.26 for predicting no change"}}, "notes": ["arsenic's chemical potential is against its layers as r²SCAN relaxed them, which lie much further apart than in grey arsenic", "every interface is clean and at 0 K; the search lets the outer 3 to 4 Å of each crystal mix, which for a reactive metal can take up most or all of the contact, as that may be only 11 Å thick", "the search is short and can miss the lowest arrangement, and the barriers have no image lowering or band bending", "the k-mesh is shifted to leave out the zone's centre, so states at a band's very edge aren't sampled; a negative barrier means that the Fermi level lies in the band, and its size is rough", "VASP supplied the band edges' small steps from the k-mesh to the true extrema, and the spin–orbit shift", "the two mixed elements' chemical potentials differ as the energies of formation of GaAs and GaP do, or as nearly as the contact allows", "Ga₂AsP is an ordered crystal, which stands for the alloy with equal parts"], "caution": "Some of these results are doubtful; see the notes after them.", "electron_barrier_eV": 1.38, "hole_barrier_eV": 0.43, "hse06_band_gap_eV": 1.81, "interface_energy_J_per_m2": 0.62, "interface_energy_with_no_reservoir_J_per_m2": 0.79, "values_are": "means over the cells", "cells_without_a_result": 0, "barrier_standard_error_eV": 0.34, "barrier_standard_error_is": "from these cells' scatter", "chemical_potentials_against_the_elements_eV": {"Ga": -0.44, "As": -0.44, "P": -0.59, "Pt": -0.47, "Ge": -0.47}, "cells": [{"contact_face": "(001)", "contact_strains_percent": [5.8, -3.7], "area_angstrom2": 43.7, "formula": "As14Ga30Ge20P16Pt20", "electron_barrier_eV": 1.72, "hole_barrier_eV": 0.09, "interface_energy_J_per_m2": 0.54, "k_mesh": [4, 4, 1], "largest_force_eV_per_angstrom": 0.046, "relaxation_settled": true, "thickest_mixed_layer_angstrom": 0.0, "contact_atoms": 40, "contact_atoms_over_3.6_angstrom_from_the_semiconductors": 28, "structure_from_the_learned_potential": {"lattice_angstrom": [[3.93, 5.561, 0.0], [-3.93, 5.561, 0.0], [-0.026, 2.759, 45.169]], "species": ["Ge", "Ge", "Ge", "Ge", "Pt", "Pt", "Pt", "Pt", "Ge", "Ge", "Ga", "Ga", "P", "P", "As", "As", "Ga", "Ga", "P", "P", "Ga", "Ga", "Ga", "Ga", "As", "As", "Ga", "P", "Ga", "P", "As", "Ga", "As", "Ga", "Ga", "P", "Ga", "P", "As", "Ga", "As", "Ga", "Ga", "P", "Ga", "P", "As", "Ga", "As", "Ga", "Ga", "P", "Ga", "P", "As", "As", "Ga", "Ga", "Ga", "Ga", "P", "P", "Ga", "Ga", "As", "As", "P", "P", "Ga", "Ga", "Ge", "Ge", "Pt", "Pt", "Pt", "Pt", "Ge", "Ge", "Ge", "Ge", "Pt", "Pt", "Pt", "Pt", "Ge", "Ge", "Ge", "Ge", "Pt", "Pt", "Pt", "Pt", "Ge", "Ge", "Ge", "Ge", "Pt", "Pt", "Pt", "Pt"], "cartesian_positions_angstrom": [[0.013, 3.322, -18.555], [0.013, 8.883, -18.555], [1.979, 5.524, -17.291], [-1.952, 5.524, -17.291], [0.012, 7.116, -16.864], [0.012, 1.555, -16.864], [0.013, 4.297, -16.139], [0.013, 9.858, -16.139], [-1.951, 8.292, -15.516], [1.979, 8.292, -15.516], [0.009, 5.566, -13.967], [0.009, 11.127, -13.967], [-1.955, 6.925, -13.625], [1.975, 6.925, -13.624], [0.009, 4.196, -11.865], [0.009, 9.757, -11.865], [1.974, 8.326, -11.73], [-1.956, 8.326, -11.73], [1.971, 6.952, -9.796], [-1.96, 6.952, -9.796], [0.006, 11.168, -9.875], [0.006, 5.607, -9.875], [-1.96, 8.299, -7.849], [1.97, 8.299, -7.849], [0.005, 9.737, -7.88], [0.005, 4.176, -7.88], [0.002, 0.041, -5.906], [-1.963, 6.95, -5.888], [0.002, 5.602, -5.906], [1.967, 6.95, -5.888], [0.0, 9.732, -3.931], [-1.965, 8.293, -3.931], [0.0, 4.171, -3.931], [1.965, 8.293, -3.931], [0.0, 0.049, -1.965], [-1.965, 6.951, -1.965], [0.0, 5.61, -1.965], [1.965, 6.951, -1.965], [0.0, 9.732, 0.0], [-1.965, 8.293, 0.0], [0.0, 4.171, 0.0], [1.965, 8.293, 0.0], [0.0, 0.049, 1.965], [-1.965, 6.951, 1.965], [0.0, 5.61, 1.965], [1.965, 6.951, 1.965], [0.0, 9.732, 3.931], [-1.965, 8.293, 3.931], [0.0, 4.171, 3.931], [1.965, 8.293, 3.931], [-0.004, 0.038, 5.908], [-1.969, 6.947, 5.886], [-0.004, 5.6, 5.908], [1.961, 6.947, 5.886], [-0.005, 4.172, 7.882], [-0.005, 9.733, 7.882], [1.96, 8.294, 7.847], [-1.97, 8.294, 7.847], [-0.009, 11.161, 9.878], [-0.009, 5.6, 9.878], [-1.974, 6.944, 9.792], [1.956, 6.944, 9.792], [-1.975, 8.317, 11.727], [1.956, 8.317, 11.726], [-0.01, 9.747, 11.866], [-0.01, 4.186, 11.866], [-1.978, 6.911, 13.618], [1.952, 6.911, 13.618], [-0.013, 5.552, 13.969], [-0.013, 11.113, 13.969], [-1.975, 8.273, 15.511], [1.956, 8.273, 15.51], [-0.012, 4.275, 16.138], [-0.012, 9.837, 16.138], [-0.018, 7.092, 16.859], [-0.018, 1.531, 16.859], [1.952, 5.503, 17.289], [-1.978, 5.503, 17.29], [-0.014, 8.861, 18.552], [-0.014, 3.3, 18.552], [-1.982, 7.166, 19.283], [1.949, 7.166, 19.283], [-1.981, 4.397, 19.759], [1.949, 4.397, 19.759], [-0.014, 6.044, 20.458], [-0.014, 0.482, 20.458], [1.954, 8.249, 21.63], [-1.977, 8.249, 21.63], [-0.014, 4.328, 22.313], [-0.014, 9.889, 22.313], [-0.012, 1.547, 22.853], [-0.012, 7.108, 22.853], [-1.977, 5.466, 23.537], [1.954, 5.466, 23.537], [-0.012, 3.262, 24.71], [-0.012, 8.823, 24.71], [-1.98, 7.177, 25.406], [1.95, 7.177, 25.405], [-1.979, 4.384, 25.885], [1.952, 4.384, 25.885]]}, "structure_relaxed_in_r2scan": {"lattice_angstrom": [[3.93, 5.561, 0.0], [-3.93, 5.561, 0.0], [-0.029, 2.806, 45.108]], "species": ["Ge", "Ge", "Ge", "Ge", "Pt", "Pt", "Pt", "Pt", "Ge", "Ge", "Ga", "Ga", "P", "P", "As", "As", "Ga", "Ga", "P", "P", "Ga", "Ga", "Ga", "Ga", "As", "As", "Ga", "P", "Ga", "P", "As", "Ga", "As", "Ga", "Ga", "P", "Ga", "P", "As", "Ga", "As", "Ga", "Ga", "P", "Ga", "P", "As", "Ga", "As", "Ga", "Ga", "P", "Ga", "P", "As", "As", "Ga", "Ga", "Ga", "Ga", "P", "P", "Ga", "Ga", "As", "As", "P", "P", "Ga", "Ga", "Ge", "Ge", "Pt", "Pt", "Pt", "Pt", "Ge", "Ge", "Ge", "Ge", "Pt", "Pt", "Pt", "Pt", "Ge", "Ge", "Ge", "Ge", "Pt", "Pt", "Pt", "Pt", "Ge", "Ge", "Ge", "Ge", "Pt", "Pt", "Pt", "Pt"], "cartesian_positions_angstrom": [[0.018, 3.325, -18.582], [0.018, 8.886, -18.582], [1.98, 5.485, -17.284], [-1.95, 5.485, -17.284], [0.015, 7.121, -16.896], [0.015, 1.56, -16.896], [0.016, 4.291, -16.123], [0.016, 9.852, -16.123], [-1.949, 8.296, -15.504], [1.981, 8.296, -15.504], [0.013, 5.545, -13.943], [0.013, 11.106, -13.943], [-1.952, 6.921, -13.615], [1.978, 6.921, -13.615], [0.011, 4.199, -11.838], [0.011, 9.76, -11.838], [1.976, 8.328, -11.709], [-1.954, 8.328, -11.709], [1.974, 6.957, -9.792], [-1.956, 6.957, -9.792], [0.009, 11.177, -9.854], [0.009, 5.616, -9.854], [-1.959, 8.297, -7.84], [1.971, 8.297, -7.84], [0.006, 9.741, -7.876], [0.006, 4.18, -7.876], [0.004, 0.043, -5.901], [-1.962, 6.954, -5.887], [0.004, 5.604, -5.901], [1.969, 6.954, -5.887], [0.0, 9.732, -3.931], [-1.965, 8.293, -3.931], [0.0, 4.171, -3.931], [1.965, 8.293, -3.931], [0.0, 0.049, -1.965], [-1.965, 6.951, -1.965], [0.0, 5.61, -1.965], [1.965, 6.951, -1.965], [0.0, 9.732, 0.0], [-1.965, 8.293, 0.0], [0.0, 4.171, 0.0], [1.965, 8.293, 0.0], [0.0, 0.049, 1.965], [-1.965, 6.951, 1.965], [0.0, 5.61, 1.965], [1.965, 6.951, 1.965], [0.0, 9.732, 3.931], [-1.965, 8.293, 3.931], [0.0, 4.171, 3.931], [1.965, 8.293, 3.931], [-0.002, 0.041, 5.903], [-1.968, 6.951, 5.886], [-0.002, 5.602, 5.903], [1.963, 6.951, 5.886], [-0.004, 4.177, 7.877], [-0.004, 9.738, 7.877], [1.961, 8.293, 7.84], [-1.969, 8.293, 7.84], [-0.005, 11.175, 9.854], [-0.005, 5.614, 9.854], [-1.97, 6.954, 9.792], [1.96, 6.954, 9.792], [-1.972, 8.325, 11.71], [1.958, 8.325, 11.71], [-0.007, 9.758, 11.838], [-0.007, 4.196, 11.838], [-1.974, 6.922, 13.618], [1.956, 6.922, 13.618], [-0.009, 5.545, 13.943], [-0.009, 11.106, 13.943], [-1.976, 8.301, 15.507], [1.955, 8.301, 15.507], [-0.01, 4.299, 16.128], [-0.01, 9.86, 16.128], [-0.01, 7.13, 16.902], [-0.01, 1.569, 16.902], [1.955, 5.495, 17.29], [-1.976, 5.495, 17.291], [-0.013, 8.899, 18.586], [-0.013, 3.338, 18.586], [-1.975, 7.12, 19.276], [1.955, 7.12, 19.276], [-1.979, 4.335, 19.878], [1.952, 4.335, 19.878], [-0.011, 6.075, 20.43], [-0.011, 0.514, 20.43], [1.954, 8.16, 21.639], [-1.976, 8.16, 21.639], [-0.014, 4.353, 22.222], [-0.014, 9.914, 22.222], [-0.01, 1.573, 22.892], [-0.01, 7.134, 22.892], [-1.978, 5.382, 23.474], [1.953, 5.382, 23.474], [-0.013, 3.298, 24.684], [-0.013, 8.859, 24.684], [-1.975, 7.121, 25.232], [1.955, 7.121, 25.232], [-1.98, 4.347, 25.838], [1.95, 4.347, 25.838]]}}, {"contact_face": "(001)", "contact_strains_percent": [5.9, -3.7], "area_angstrom2": 65.6, "formula": "As21Ga39Ge24P18Pt30", "electron_barrier_eV": 1.05, "hole_barrier_eV": 0.76, "interface_energy_J_per_m2": 0.7, "k_mesh": [4, 4, 1], "largest_force_eV_per_angstrom": 0.04, "relaxation_settled": true, "thickest_mixed_layer_angstrom": 0.0, "contact_atoms": 54, "contact_atoms_over_3.6_angstrom_from_the_semiconductors": 36, "structure_from_the_learned_potential": {"lattice_angstrom": [[3.93, 5.561, 0.0], [-7.861, 5.561, 0.0], [-2.643, -0.937, 39.683]], "species": ["Pt", "Pt", "Pt", "Ge", "Ge", "Ge", "Ge", "Ge", "Ge", "Pt", "Pt", "Pt", "Pt", "Pt", "Pt", "As", "Ga", "Ga", "As", "As", "Ga", "P", "Ga", "P", "P", "Ga", "Ga", "Ga", "Ga", "Ga", "As", "As", "As", "Ga", "P", "Ga", "P", "Ga", "P", "As", "Ga", "As", "Ga", "As", "Ga", "Ga", "P", "Ga", "P", "Ga", "P", "As", "Ga", "As", "Ga", "As", "Ga", "Ga", "P", "Ga", "P", "Ga", "P", "As", "Ga", "As", "Ga", "As", "Ga", "Ga", "P", "Ga", "P", "Ga", "P", "As", "As", "As", "Ga", "Ga", "Ga", "Ga", "Ga", "P", "P", "Ga", "P", "Ga", "As", "As", "Ga", "Ga", "As", "Pt", "Pt", "Pt", "Pt", "Pt", "Pt", "Ge", "Ge", "Ge", "Ge", "Ge", "Ge", "Pt", "Pt", "Pt", "Pt", "Pt", "Pt", "Ge", "Ge", "Ge", "Ge", "Ge", "Ge", "Pt", "Pt", "Pt", "Pt", "Pt", "Pt", "Ge", "Ge", "Ge", "Ge", "Ge", "Ge", "Pt", "Pt", "Pt"], "cartesian_positions_angstrom": [[-4.977, 5.012, -16.528], [1.569, 3.172, -16.517], [0.284, 6.871, -16.48], [-4.208, 7.368, -15.813], [2.412, 5.564, -15.721], [-2.842, 3.664, -15.7], [-1.351, 6.292, -14.63], [-2.503, 9.926, -14.592], [0.023, 2.441, -14.605], [-5.615, 6.68, -13.798], [0.782, 5.463, -13.778], [-3.053, 7.685, -13.626], [-0.398, 8.575, -13.511], [3.565, 5.792, -13.545], [-1.67, 3.975, -13.488], [-3.786, 5.327, -12.5], [1.691, 7.329, -12.368], [-5.904, 8.127, -11.786], [0.116, 4.208, -11.78], [-3.982, 9.717, -11.694], [-1.86, 8.434, -11.507], [1.956, 6.965, -9.936], [-3.926, 5.686, -9.968], [-5.932, 6.926, -9.755], [-1.896, 6.954, -9.706], [0.047, 5.6, -9.768], [-3.971, 11.176, -9.741], [-1.977, 2.742, -7.939], [-5.889, 8.276, -7.814], [-1.943, 8.329, -7.79], [-3.914, 4.205, -7.969], [0.007, 4.142, -7.839], [-3.938, 9.716, -7.804], [-3.918, 5.597, -5.929], [-1.953, 6.945, -5.874], [-0.015, 0.059, -5.876], [-5.893, 6.929, -5.873], [0.009, 5.606, -5.892], [1.956, 6.971, -5.93], [-3.93, 4.171, -3.931], [-1.965, 8.293, -3.931], [-3.93, 9.732, -3.931], [-5.896, 8.293, -3.931], [0.0, 4.171, -3.931], [-1.965, 2.732, -3.931], [-3.93, 5.61, -1.965], [-1.965, 6.951, -1.965], [0.0, 0.049, -1.965], [-5.896, 6.951, -1.965], [0.0, 5.61, -1.965], [1.965, 6.951, -1.965], [-3.93, 4.171, 0.0], [-1.965, 8.293, 0.0], [-3.93, 9.732, 0.0], [-5.896, 8.293, 0.0], [0.0, 4.171, 0.0], [-1.965, 2.732, 0.0], [-3.93, 5.61, 1.965], [-1.965, 6.951, 1.965], [0.0, 0.049, 1.965], [-5.896, 6.951, 1.965], [0.0, 5.61, 1.965], [1.965, 6.951, 1.965], [-3.93, 4.171, 3.931], [-1.965, 8.293, 3.931], [-3.93, 9.732, 3.931], [-5.896, 8.293, 3.931], [0.0, 4.171, 3.931], [-1.965, 2.732, 3.931], [-3.924, 5.594, 5.932], [-1.959, 6.943, 5.872], [-0.021, 0.057, 5.877], [-5.899, 6.926, 5.87], [0.003, 5.603, 5.894], [1.949, 6.968, 5.928], [-3.949, 9.712, 7.804], [-0.004, 4.136, 7.84], [-3.924, 4.2, 7.972], [-1.954, 8.325, 7.788], [-5.899, 8.273, 7.811], [-1.989, 2.737, 7.938], [-3.984, 11.169, 9.74], [0.032, 5.592, 9.768], [-1.91, 6.949, 9.704], [-5.945, 6.921, 9.751], [-3.939, 5.68, 9.972], [1.942, 6.956, 9.934], [-1.875, 8.432, 11.506], [-4.0, 9.713, 11.692], [0.098, 4.195, 11.777], [-5.918, 8.119, 11.783], [1.676, 7.318, 12.37], [-3.803, 5.321, 12.503], [-1.687, 3.964, 13.489], [3.548, 5.78, 13.549], [-0.413, 8.565, 13.51], [-3.068, 7.676, 13.628], [0.768, 5.445, 13.775], [-5.634, 6.681, 13.799], [0.01, 2.432, 14.603], [-2.519, 9.918, 14.594], [-1.363, 6.285, 14.627], [-2.857, 3.661, 15.699], [2.392, 5.552, 15.724], [-4.228, 7.362, 15.812], [0.267, 6.872, 16.476], [-4.996, 5.009, 16.529], [1.548, 3.164, 16.525], [-2.373, 5.927, 17.005], [-3.697, 9.626, 16.994], [-1.055, 2.225, 17.036], [-0.223, 4.617, 17.684], [-1.503, 8.312, 17.701], [-6.786, 6.452, 17.71], [-3.982, 5.355, 18.885], [-5.291, 9.077, 18.881], [1.242, 7.231, 18.865], [-1.8, 4.049, 19.622], [-3.108, 7.739, 19.6], [3.431, 5.901, 19.642], [-0.491, 8.69, 20.082], [-5.736, 6.834, 20.067], [0.805, 4.998, 20.038], [-1.381, 6.288, 20.818], [-2.675, 9.984, 20.796], [-0.044, 2.594, 20.804], [-2.836, 3.69, 21.994], [-4.132, 7.383, 21.978], [2.379, 5.528, 21.981], [0.249, 6.864, 22.643], [-4.998, 4.999, 22.67], [1.538, 3.152, 22.695]]}, "structure_relaxed_in_r2scan": {"lattice_angstrom": [[3.93, 5.561, 0.0], [-7.861, 5.561, 0.0], [-2.62, -0.942, 39.544]], "species": ["Pt", "Pt", "Pt", "Ge", "Ge", "Ge", "Ge", "Ge", "Ge", "Pt", "Pt", "Pt", "Pt", "Pt", "Pt", "As", "Ga", "Ga", "As", "As", "Ga", "P", "Ga", "P", "P", "Ga", "Ga", "Ga", "Ga", "Ga", "As", "As", "As", "Ga", "P", "Ga", "P", "Ga", "P", "As", "Ga", "As", "Ga", "As", "Ga", "Ga", "P", "Ga", "P", "Ga", "P", "As", "Ga", "As", "Ga", "As", "Ga", "Ga", "P", "Ga", "P", "Ga", "P", "As", "Ga", "As", "Ga", "As", "Ga", "Ga", "P", "Ga", "P", "Ga", "P", "As", "As", "As", "Ga", "Ga", "Ga", "Ga", "Ga", "P", "P", "Ga", "P", "Ga", "As", "As", "Ga", "Ga", "As", "Pt", "Pt", "Pt", "Pt", "Pt", "Pt", "Ge", "Ge", "Ge", "Ge", "Ge", "Ge", "Pt", "Pt", "Pt", "Pt", "Pt", "Pt", "Ge", "Ge", "Ge", "Ge", "Ge", "Ge", "Pt", "Pt", "Pt", "Pt", "Pt", "Pt", "Ge", "Ge", "Ge", "Ge", "Ge", "Ge", "Pt", "Pt", "Pt"], "cartesian_positions_angstrom": [[-5.045, 4.985, -16.411], [1.524, 3.145, -16.415], [0.253, 6.903, -16.371], [-4.209, 7.399, -15.825], [2.413, 5.585, -15.693], [-2.772, 3.696, -15.687], [-1.418, 6.244, -14.666], [-2.588, 9.889, -14.566], [0.008, 2.395, -14.588], [-5.62, 6.676, -13.836], [0.754, 5.576, -13.761], [-3.064, 7.653, -13.607], [-0.375, 8.684, -13.506], [3.545, 5.768, -13.5], [-1.628, 3.969, -13.44], [-3.742, 5.342, -12.484], [1.675, 7.387, -12.328], [-5.918, 8.092, -11.805], [0.163, 4.245, -11.809], [-3.996, 9.667, -11.67], [-1.839, 8.421, -11.54], [1.949, 6.964, -9.907], [-3.922, 5.683, -9.975], [-5.929, 6.916, -9.758], [-1.891, 6.958, -9.722], [0.05, 5.585, -9.768], [-3.971, 11.171, -9.741], [-1.978, 2.732, -7.924], [-5.896, 8.266, -7.822], [-1.939, 8.327, -7.802], [-3.908, 4.208, -7.97], [0.004, 4.137, -7.836], [-3.939, 9.711, -7.812], [-3.918, 5.6, -5.932], [-1.95, 6.953, -5.878], [-0.014, 0.054, -5.88], [-5.892, 6.931, -5.874], [0.007, 5.603, -5.894], [1.956, 6.967, -5.923], [-3.93, 4.171, -3.931], [-1.965, 8.293, -3.931], [-3.93, 9.732, -3.931], [-5.896, 8.293, -3.931], [0.0, 4.171, -3.931], [-1.965, 2.732, -3.931], [-3.93, 5.61, -1.965], [-1.965, 6.951, -1.965], [0.0, 0.049, -1.965], [-5.896, 6.951, -1.965], [0.0, 5.61, -1.965], [1.965, 6.951, -1.965], [-3.93, 4.171, 0.0], [-1.965, 8.293, 0.0], [-3.93, 9.732, 0.0], [-5.896, 8.293, 0.0], [0.0, 4.171, 0.0], [-1.965, 2.732, 0.0], [-3.93, 5.61, 1.965], [-1.965, 6.951, 1.965], [0.0, 0.049, 1.965], [-5.896, 6.951, 1.965], [0.0, 5.61, 1.965], [1.965, 6.951, 1.965], [-3.93, 4.171, 3.931], [-1.965, 8.293, 3.931], [-3.93, 9.732, 3.931], [-5.896, 8.293, 3.931], [0.0, 4.171, 3.931], [-1.965, 2.732, 3.931], [-3.92, 5.599, 5.936], [-1.953, 6.954, 5.882], [-0.016, 0.053, 5.884], [-5.895, 6.931, 5.877], [0.005, 5.601, 5.9], [1.953, 6.967, 5.928], [-3.945, 9.713, 7.82], [-0.0, 4.136, 7.846], [-3.911, 4.209, 7.977], [-1.943, 8.328, 7.808], [-5.9, 8.263, 7.831], [-1.983, 2.729, 7.935], [-3.979, 11.169, 9.755], [0.044, 5.582, 9.784], [-1.896, 6.96, 9.73], [-5.935, 6.914, 9.772], [-3.925, 5.683, 9.985], [1.941, 6.964, 9.925], [-1.855, 8.419, 11.554], [-4.008, 9.67, 11.688], [0.15, 4.238, 11.829], [-5.925, 8.087, 11.825], [1.66, 7.383, 12.356], [-3.736, 5.341, 12.497], [-1.63, 3.961, 13.476], [3.536, 5.759, 13.531], [-0.39, 8.693, 13.515], [-3.063, 7.631, 13.622], [0.75, 5.561, 13.784], [-5.625, 6.671, 13.858], [0.008, 2.385, 14.616], [-2.604, 9.873, 14.592], [-1.409, 6.244, 14.698], [-2.776, 3.691, 15.716], [2.399, 5.556, 15.721], [-4.209, 7.382, 15.848], [0.256, 6.896, 16.42], [-5.036, 4.959, 16.418], [1.514, 3.126, 16.457], [-2.415, 5.899, 17.088], [-3.766, 9.626, 17.085], [-1.091, 2.223, 17.102], [-0.148, 4.652, 17.674], [-1.457, 8.338, 17.671], [-6.706, 6.46, 17.683], [-4.073, 5.312, 18.847], [-5.381, 9.032, 18.868], [1.18, 7.214, 18.846], [-1.773, 4.068, 19.467], [-3.079, 7.737, 19.451], [3.478, 5.884, 19.474], [-0.474, 8.7, 20.123], [-5.697, 6.834, 20.124], [0.841, 5.014, 20.097], [-1.448, 6.262, 20.744], [-2.757, 9.927, 20.723], [-0.13, 2.552, 20.703], [-2.764, 3.728, 21.906], [-4.072, 7.403, 21.909], [2.458, 5.548, 21.891], [0.223, 6.872, 22.47], [-5.047, 4.963, 22.493], [1.474, 3.147, 22.49]]}}], "notes_on_the_results": {"notes": ["at hole barriers under 0.13 eV the Fermi level is inside r²SCAN's own valence band, whose holes may hold the barrier up", "the search could add or remove atoms at the chemical potentials given, as if from a reservoir, and the interface energy includes what that gained; had the two crystals been their only source, with pure elements left over or the alloy's proportions shifted, the same cells would give 0.79 J/m², or less if those elements reacted in turn"]}, "run_times": ["structure search with the learned potential PET-MAD, 4 runs (100 to 190 atoms): 507 to 1,051 s each on 16 vCPUs (AMD EPYC).", "r²SCAN relaxation in our DFT code, 2 runs (100 to 132 atoms): 89 to 172 s each on 16 vCPUs (AMD EPYC).", "r²SCAN single point in our DFT code (100 atoms): 419 s on 16 vCPUs (AMD EPYC).", "r²SCAN single point in our DFT code (132 atoms): 282 s on 16 vCPUs (AMD EPYC)."]}